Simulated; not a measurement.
{"formula": "Tl3ZrBr6", "space_group": "P2_1/c", "property": "orbital make-up of the electronic states", "method": {"name": "r²SCAN+rVV10, with Löwdin's projections of the states", "program": "our DFT code", "known_error": "In our tests on 61 crystals, our DFT code and VASP agreed within 0.05 eV on a centre and 1 point on a share nine times in ten, but another choice of orbitals often changes a share by 10 to 60% of itself, and typically moves a centre by 0.1 eV, or by 0.3 for an early metal's d and 0.7 for a metal's p."}, "notes": ["Our DFT code projects the states on free atoms' orbitals, made orthogonal by Löwdin's method, and our own script averages over energy, so counts and shares are approximate.", "A shell's centre is the mean energy of the middle 80% of its filled states, over all its element's atoms, and its marks are the means around their 10% and 90% points. Its count includes its share of the bonds, so a formally empty shell has one too.", "Energies are from the valence-band top, and states are counted down to −17 eV. A shell may have gaps between its marks, so its centre is a mean and needn't be a level. Weight in a distant band can pull a mark far out, and the centre too.", "The shares of the highest filled and the lowest empty state are means over any states that are degenerate with them. Those within 0.3 eV can differ, since a flatter band nearby can outweigh that state.", "The rest of the states lies in shells that aren't named, such as most elements' outer s, or in no orbital, as between the atoms. Most metals' empty p shells aren't projected on, so their neighbours' counts and shares take in part of that weight.", "These states are calculated without spin–orbit coupling, which would split Br 4p and Tl 6p.", "The remaining notes are on the crystal's structure and ground state.", "Without a U, the gap in r²SCAN+rVV10 of a compound with moments on an open d shell can be several times too narrow.", "With spin–orbit coupling a gap in r²SCAN+rVV10 is usually too narrow, so it needn't be nearer the real one than the gap without.", "r²SCAN+rVV10 can choose the wrong magnetic order, or give one to a crystal that really has none."], "caution": "The crystal's structure or ground state is in some doubt; see the notes after the results.", "structure": {"cell": {"a": 7.252, "b": 8.508, "c": 12.48, "beta": 120.29}, "sites": [["Tl", "2a", 0, 0, 0], ["Tl", "4e", 0.1895, 0.1016, 0.745], ["Zr", "2d", 0.5, 0, 0.5], ["Br", "4e", 0.1377, 0.1535, 0.4546], ["Br", "4e", 0.3001, 0.7202, 0.4335], ["Br", "4e", 0.4187, 0.0561, 0.267]], "relaxed_in": "r²SCAN+rVV10", "starting_structure": "a calculated one from the Alexandria database"}, "values": {"filled_shells": {"Tl 6s": {"electrons_per_atom": 1.9, "centre_eV": -5.97, "lower_mark_eV": -7.4, "upper_mark_eV": -3.0}, "Tl 6p": {"electrons_per_atom": 0.8, "centre_eV": null, "lower_mark_eV": null, "upper_mark_eV": -3.5}, "Zr 4d": {"electrons_per_atom": 2.7, "centre_eV": null, "lower_mark_eV": null, "upper_mark_eV": -0.1}, "Br 4p": {"electrons_per_atom": 5.4, "centre_eV": -4.35, "lower_mark_eV": -5.9, "upper_mark_eV": -3.2}}, "shares_within_0.3_eV_of_the_valence_band_top_percent": {"Zr 4d": 79, "Br 4p": 12, "Tl 6p": 7, "the rest": 2}, "shares_within_0.3_eV_of_the_conduction_band_bottom_percent": {"Zr 4d": 77, "Br 4p": 10, "Tl 6p": 10, "the rest": 3}, "shares_of_the_highest_filled_state_percent": {"Zr 4d": 80, "Br 4p": 13, "Tl 6p": 4, "Tl 6s": 1, "the rest": 2}, "shares_of_the_lowest_empty_state_percent": {"Zr 4d": 76, "Tl 6p": 16, "Br 4p": 5, "the rest": 3}, "other_spins_edge_below_the_valence_band_top_eV": 2.58, "other_spins_edge_above_the_conduction_band_bottom_eV": 0.24, "top_and_bottom_have_opposite_spins": false}, "ground_state": {"method": "r²SCAN+rVV10", "program": "our DFT code", "energy_above_hull_meV_per_atom": 59, "magnetic_order": "ferromagnetic", "kind_of_order_is_decided_in_this_method": false}, "notes_on_the_results": {"notes": ["Part of Tl 6p lies far down, among the s bands, which pull its lower mark down to −16.6 eV, and can pull its centre too, which comes out at −6.76 eV, so neither is given as a value.", "Part of Zr 4d lies far down, among the s bands, which pull its lower mark down to −10.1 eV, and can pull its centre too, which comes out at −3.67 eV, so neither is given as a value.", "The remaining notes are on the crystal's structure and ground state.", "The magnetic order is undecided, since the lowest states are too close to rank with confidence. The spins lie 7.3 Å or more apart and hardly couple, so they would be paramagnetic at all but the lowest temperatures.", "The gap depends on the order: in r²SCAN+rVV10 and on the same k-points, another state, with opposed spins and no net moment, has a gap that is 0.12 eV wider."]}, "run_times": {"this_property": ["Our DFT code, r²SCAN+rVV10 single point with density of states (20 atoms, 48 k-points, 336-point k-mesh for the density of states, spin-polarised): 3.8 min on 16 vCPUs (Intel Xeon)."]}}